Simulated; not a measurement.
{"formula": "Ag2ThF6", "space_group": "Immm", "property": "band gap", "method": {"name": "HSE06, without phonons or spin–orbit coupling, but for the values that name the coupling", "program": "dft"}, "notes": ["The change that spin–orbit coupling makes to the gap is from HSE06 made self-consistent with it."], "values": {"band_gap_eV": 4.29, "gap_type": "direct", "valence_top_at": "Γ", "conduction_bottom_at": "Γ", "least_direct_gap_eV": 4.29, "band_gap_with_spin_orbit_eV": 4.2, "least_direct_gap_with_spin_orbit_eV": 4.2}, "structure": {"cell": {"a": 4.082, "b": 5.708, "c": 12.14}, "sites": [["Ag", "4i", 0, 0, 0.3232], ["Th", "2a", 0, 0, 0], ["F", "4h", 0, 0.2788, 0.5], ["F", "8l", 0, 0.242, 0.1494]], "relaxed_in": "r²SCAN", "starting_structure": "a calculated one from the Alexandria database"}, "ground_state": {"method": "r²SCAN", "program": "dft", "energy_above_hull_meV_per_atom": 37, "band_gap_eV": 2.73, "band_gap_with_spin_orbit_eV": 2.64, "magnetic_order": "none"}, "notes_on_the_results": {"on_the_method": {"known_error": "In our tests on ten ionic halides to which it gave 4 to 6 eV, HSE06 was 1.1 to 2.6 eV narrower than the measured band gap."}}, "run_times": {"this_property": ["HSE06 single point with band energies (9 atoms, 72 k-points, bands at 1 k-point): 23 s on 16 vCPUs (Intel Xeon).", "HSE06 single point (9 atoms, 32 k-points): 12 s on 16 vCPUs (Intel Xeon).", "HSE06+SOC single point (9 atoms, 32 k-points): 82 s on 16 vCPUs (Intel Xeon).", "Together these used 31 vCPU-minutes."]}}